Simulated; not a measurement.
{"formula": "PbO", "space_group": "Pbcm", "property": "Bader charges", "method": {"name": "r²SCAN+rVV10, with Bader's analysis of the density", "program": "our DFT code", "known_error": "In our tests on over 100 crystals, our DFT code's and VASP's mean charges of an element differed by 0.01 e in the median, and by about 0.3 e at most, in perchlorates, where our DFT code's match a calculation with all the electrons."}, "notes": ["A Bader charge is not an oxidation state: in a salt it's usually smaller, and in an alloy it also counts how the atoms share the space.", "Our own script averages the atoms' charges, and gives any maximum of the density on a bond between two like atoms of a non-metal or metalloid to those atoms.", "The values leave out spin–orbit coupling.", "The remaining notes are on the crystal's structure and ground state.", "The crystal's relaxation began in space group Pca2_1 with 8 atoms in the primitive cell, and ended within 0.03 Å of the higher symmetry of space group Pbcm.", "The gap in r²SCAN+rVV10 is typically 20 to 30% too narrow, by our tests.", "With spin–orbit coupling a gap in r²SCAN+rVV10 is usually too narrow, so it needn't be nearer the real one than the gap without."], "values": {"mean_charges_e": {"Pb": 1.24, "O": -1.24}, "mean_basin_volumes_Å3": {"Pb": 24.8, "O": 13.6}}, "structure": {"cell": {"a": 5.93, "b": 5.508, "c": 4.707}, "sites": [["Pb", "4d", 0.2298, 0.0109, 0.25], ["O", "4d", 0.133, 0.407, 0.25]], "relaxed_in": "r²SCAN+rVV10", "starting_structure": "a calculated one from the Materials Project"}, "ground_state": {"method": "r²SCAN+rVV10", "program": "our DFT code", "energy_above_hull_meV_per_atom": 0, "magnetic_order": "none"}, "run_times": {"this_property": ["Our DFT code, r²SCAN+rVV10 single point with Bader charges (8 atoms, 240 k-points): 9 s on 4 vCPUs (AMD EPYC)."]}}